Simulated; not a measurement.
{"formula": "Tl2Pb(SeO4)2", "space_group": "R-3m", "property": "spin–orbit splittings at the band edges", "method": {"name": "r²SCAN with spin–orbit coupling", "program": "dft", "known_error": "In our tests on 11 semiconductors with no atom heavier than tellurium, r²SCAN's split-off energies were typically 5% under the measured ones (in Carrier and Wei, arXiv:cond-mat/0403409), while its gaps are usually too narrow, and its spin splittings have had only one test against measurement (Sakano et al., arXiv:1205.3005)."}, "notes": ["The bands, and so the gap, were made self-consistent with spin–orbit coupling, with no atom moved.", "The crystal has an inversion, which with time reversal keeps every level twofold, so no band's spins are split.", "Coordinates of k are in the reciprocal axes of the conventional cell.", "The remaining notes are on the crystal's structure and ground state.", "The gap in r²SCAN+rVV10 is typically 20 to 30% too narrow, by our tests.", "With spin–orbit coupling a gap in r²SCAN+rVV10 is usually too narrow, so it needn't be nearer the real one than the gap without."], "values": {"r²SCAN_gap_without_the_coupling_eV": 3.96, "r²SCAN_gap_with_the_coupling_eV": 3.73, "valence_top_at": "near k = (0.22, 0.39, 0.92)", "conduction_bottom_at": "near k = (0, 0, 1)", "valence_spin_splitting_meV": 0, "valence_spin_splitting_coefficient_α_eV_Å": 0, "conduction_spin_splitting_meV": 0, "conduction_spin_splitting_coefficient_α_eV_Å": 0}, "structure": {"cell": {"a": 5.724, "c": 21.971}, "sites": [["Tl", "6c", 0, 0, 0.2002], ["Pb", "3a", 0, 0, 0], ["Se", "6c", 0, 0, 0.3965], ["O", "6c", 0, 0, 0.3218], ["O", "18h", 0.157, 0.843, 0.5779]], "relaxed_in": "r²SCAN+rVV10", "starting_structure": "a calculated one from the Materials Cloud three-dimensional crystals database, as copied in the data set Massive Atomic Diversity"}, "ground_state": {"method": "r²SCAN+rVV10", "program": "dft", "energy_above_hull_meV_per_atom": 0, "magnetic_order": "none"}, "notes_on_the_results": {"notes": ["Without the coupling, neither edge is a threefold level that lies clear of the other bands, so no split-off energy is given."]}, "run_times": {"this_property": ["r²SCAN single point, 2 runs (13 atoms): 6 s (50 k-points) and 10 s (196 k-points) on 4 vCPUs (AMD EPYC).", "r²SCAN single point with band energies, 3 runs (13 atoms, 50 k-points): from 8 s (bands at 30 k-points) to 12 s (bands at 47 k-points) on 4 vCPUs (AMD EPYC), summing to 29 s.", "r²SCAN+SOC single point with band energies (13 atoms, 50 k-points, with a search for the band edges over many further k-points): 9 s on 16 vCPUs (AMD EPYC).", "Together these used 5.4 vCPU-minutes."]}}